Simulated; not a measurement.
{"formula": "LaMnAlGe2", "space_group": "I-4m2", "property": "altermagnetism and spin splitting", "method": {"name": "r²SCAN", "program": "dft", "known_error": "Its classing of a given order agreed with a second analysis for all 137 antiferromagnets in our tests, so it is as sure as the calculated order and structure."}, "notes": ["The remaining notes are on the crystal's structure and ground state.", "r²SCAN can give a metal moments that are too large, or that the real one lacks, and can choose the wrong order."], "structure": {"cell": {"a": 4.149, "c": 11.517}, "sites": [["La", "2a", 0, 0, 0], ["Mn", "2c", 0, 0.5, 0.25], ["Al", "2d", 0, 0.5, 0.75], ["Ge", "4e", 0, 0, 0.3835]], "relaxed_in": "r²SCAN", "starting_structure": "a calculated one from the Alexandria database"}, "values": {"is_altermagnet": false, "largest_spin_moment_within_a_sphere_μB": 3.7}, "ground_state": {"method": "r²SCAN", "program": "dft", "energy_above_hull_meV_per_atom": 0, "magnetic_order": "antiferromagnetic"}, "notes_on_the_results": {"notes": ["In the calculated order, spins are parallel out to 5.87 Å, and opposed in all of the Mn–Mn pairs at 6.46 Å and in none at 8.30 Å. The real crystal's pattern can be another.", "It isn't an altermagnet, since a translation takes one spin's atoms to the other's, which makes the two spins' bands the same at every k-point. None of the orders that were searched is one."]}}